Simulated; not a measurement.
{"formula": "GaSnSe3", "space_group": "Cmc2_1", "property": "band gap", "method": {"name": "HSE06, without phonons or spin–orbit coupling, but for the values that name the coupling", "program": "dft", "known_error": "In our tests HSE06 closed several narrow gaps, of up to 0.3 eV, and an optical one of 0.75 eV. A zero can also be false where the real crystal has a lower symmetry."}, "notes": ["The calculation keeps the crystal's symmetry, so it could miss a gap that needs orbitals or charges to order, or atoms to pair."], "structure": {"cell": {"a": 3.882, "b": 20.573, "c": 6.619}, "sites": [["Ga", "4a", 0, 0.1198, 0], ["Sn", "4a", 0, 0.3365, 0.0608], ["Se", "4a", 0, 0.0956, 0.352], ["Se", "4a", 0, 0.2239, 0.8227], ["Se", "4a", 0, 0.4362, 0.3524]], "relaxed_in": "r²SCAN+rVV10", "starting_structure": "a calculated one from the Alexandria database"}, "values": {"band_gap_eV": 0.0, "band_gap_with_spin_orbit_eV": 0.0}, "ground_state": {"method": "r²SCAN+rVV10", "program": "dft", "energy_above_hull_meV_per_atom": 66, "band_gap_eV": 0.0, "band_gap_with_spin_orbit_eV": 0.0, "magnetic_order": "none"}, "notes_on_the_results": {"notes": ["When HSE06 is made self-consistent with spin–orbit coupling, there is still no gap."]}, "run_times": {"this_property": ["HSE06 single point with band energies (10 atoms, 80 k-points, bands at 6 k-points): 4.6 min on 16 vCPUs (AMD EPYC).", "r²SCAN+SOC single point with band energies (10 atoms, 135 k-points, with a search for the band edges over many further k-points): 47 s on 16 vCPUs (AMD EPYC).", "HSE06+SOC single point with band energies (10 atoms, 80 k-points, bands at 3 k-points): 61 min on 32 vCPUs (AMD EPYC).", "r²SCAN single point, 2 runs (10 atoms): 13 s (36 k-points) and 54 s (360 k-points) on 4 vCPUs (AMD EPYC).", "r²SCAN single point with band energies (10 atoms, 200 k-points, bands at 174 k-points): 22 s on 16 vCPUs (AMD EPYC).", "Together these used 34 vCPU-hours."]}}